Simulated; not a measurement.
{"formula": "PuCl2", "space_group": "P-3m1", "property": "one free layer's structure and bands, and the energy to peel it off the crystal", "method": {"name": "r²SCAN+rVV10, with HSE06 for the gap that is marked so", "program": "dft", "known_error": "Layers with moments or a Hubbard U are all but untested against measurement, and in our tests of r²SCAN+rVV10 on others its exfoliation energies lay within the wide scatter of measurements for three crystals and 35% under the one measurement for a fourth, the gaps of 11 monolayers were on average a fifth narrower than tunnelling spectra give on a substrate (which itself narrows them), and the ionisation energies of three dichalcogenides were within 0.15 eV of the usual values on a substrate, so that with the narrow gaps their affinities came out 0.4 to 0.6 eV too large, while wide-gap BN's ionisation energy was 1.5 eV too small. Those tests were all without HSE06."}, "notes": ["The f electrons may fill other orbitals in each run in HSE06 or with spin–orbit coupling, which isn't checked, so those gaps are less sure.", "The layer's other figures leave out spin–orbit coupling.", "The free layer keeps the order of spins that it has within the crystal, and no other was tried.", "Without a Hubbard U, r²SCAN can turn an insulating oxide or halide with moments into a metal, so the real layer may have a much wider gap.", "With f moments and little or no gap, the free layer can settle with other f orbitals filled than the crystal has, which isn't checked directly, and which probably made an exfoliation energy about 75% too large in one test.", "The shortest contact between the crystal's layers is Cl–Cl.", "The layer was relaxed with about 14 Å of vacuum between its images, keeping its symmetry, and wasn't tested for distortions or unstable vibrations. Its cell is converged to about 0.3% by its stress, with any steps made between relaxations in fixed cells.", "The space group and the ground state are the bulk crystal's, as are the sizes of the errors in the later notes, though their warnings about the method hold for the layer too.", "The remaining notes are on the crystal's structure and ground state.", "A partly filled 5f shell has several states in r²SCAN, and a calculation can end in one that is up to 0.1 eV per atom above the lowest, with another gap and another ranking of the magnetic orders. In our tests, r²SCAN's volumes for metals with moments on plutonium ran from 6% too small to 10% too large. In our tests, r²SCAN put plutonium's dihalides, Pu₂Cl₅ and Pu₂Br₅ 50 to 150 meV per atom below mixtures of the metal and the trihalide. That is doubtful, since a study of the phase diagram of Pu and PuCl₃ found no lower chloride (Los Alamos report LADC-5728).", "The ground state's moments on plutonium are the spins alone, without the orbital moments that spin–orbit coupling brings. The real moments on plutonium, and their order, may be quite different, and in many such metals they vanish.", "DFT can miss strong correlation in the 5f bands of plutonium, so the real states at the Fermi level may be quite different.", "Without a U, r²SCAN+rVV10 can turn an insulating oxide or halide with moments into a metal.", "r²SCAN+rVV10 can give a metal moments that are too large, or that the real one lacks, and can choose the wrong order."], "caution": "Some of these results are doubtful; see the notes after them.", "values": {"exfoliation_energy_meV_per_Å2": 14.4, "exfoliation_energy_meV_per_atom": 58, "layer_band_gap_eV": 0.07, "layer_gap_is_direct": false, "layer_least_direct_gap_within_one_spin_eV": 0.26, "layer_valence_top_at": "Γ", "layer_conduction_bottom_at": "a point 0.6 of the way from Γ to K", "layer_band_gap_hse06_eV": 0.48, "layer_band_gap_with_spin_orbit_eV": 0.21, "layer_ionisation_energy_eV": 4.57, "layer_electron_affinity_eV": 4.5, "layer_magnetic_order": "ferromagnetic", "layer_net_moment_μB_per_formula_unit": 6.0, "layer_thickness_between_outermost_nuclei_Å": 3.61, "layer_strain_when_freed_percent": -0.5, "layer_spacing_in_the_crystal_Å": 6.48, "shortest_contact_between_layers_Å": 3.62}, "structure": {"free_layer": {"layer_group_in_its_standard_setting": "p-3m1", "cell": {"a": 3.73, "b": 3.73, "gamma": 120.0}, "columns": ["element", "x", "y", "height_Å", "moment_within_its_sphere_μB"], "atoms": [["Pu", 0.0, 0.0, 0.0, 5.11], ["Cl", 0.3333, 0.6667, -1.807, 0.0], ["Cl", 0.6667, 0.3333, 1.807, 0.0]], "relaxed_in": "r²SCAN+rVV10"}, "bulk_crystal": {"cell": {"a": 3.749, "c": 6.481}, "sites": [["Pu", "1a", 0, 0, 0], ["Cl", "2d", "1/3", "2/3", 0.276]], "relaxed_in": "r²SCAN+rVV10", "starting_structure": "a calculated one from the Alexandria database"}}, "ground_state": {"method": "r²SCAN+rVV10", "program": "dft", "energy_above_hull_meV_per_atom": 110, "magnetic_order": "ferromagnetic", "kind_of_order_is_decided_in_this_method": false}, "notes_on_the_results": {"notes": ["Where the edges lie is less sure than the gap, since other valleys may come close.", "In HSE06, by the DFT code, at the same positions and without spin–orbit coupling, the layer's gap is 0.48 eV. That is from a start with the d or f orbitals filled another way, which ends 44 meV per atom below the usual start, with no atom moved. The crystal's gap in HSE06 is zero.", "In the DFT code's r²SCAN+rVV10, the layer's gap is 0.21 eV with spin–orbit coupling and 0.07 eV without. The gaps alone don't show whether it has inverted the bands. The run with the coupling was started with the spins along the layer's normal.", "The remaining notes are on the crystal's structure and ground state.", "Another structure of this formula, one from the Materials Project in space group P4_2/mnm, lies 11 meV per atom below the crystal.", "The magnetic order is undecided, since the lowest states are too close to rank with confidence.", "Spin–orbit coupling takes the ground state's density of states at the Fermi level from 0.30 to 0.16 per eV per atom."]}, "run_times": {"this_property": ["r²SCAN+rVV10 single point, 5 runs (3 atoms, spin-polarised): from 38 s (225 k-points, cell with vacuum) to 3.2 min (2,250 k-points) on 4 vCPUs (Intel Xeon), summing to 7.2 min.", "r²SCAN+rVV10 single point (3 atoms, 2,250 k-points, spin-polarised): 2.0 min on 16 vCPUs (Intel Xeon).", "r²SCAN+rVV10 relaxation in a fixed cell, 3 runs (3 atoms, 225 k-points, spin-polarised, cell with vacuum, 4 steps): 26 to 29 s each on 16 vCPUs (Intel Xeon), summing to 83 s.", "r²SCAN+rVV10 single point with band energies, 2 runs (3 atoms, 225 k-points, bands at 117 k-points, spin-polarised, cell with vacuum): 19 to 24 s each on 16 vCPUs (Intel Xeon).", "r²SCAN+rVV10 single point with band energies, 3 runs (3 atoms, spin-polarised, cell with vacuum): from 38 s (162 k-points, bands at 15 k-points) to 49 s (225 k-points, bands at 51 k-points) on 4 vCPUs (Intel Xeon), summing to 2.2 min.", "HSE06 single point with band energies, 12 runs (3 atoms, spin-polarised): from 87 s (36 k-points, bands at 4 k-points, cell with vacuum) to 11 min (243 k-points, bands at 6 k-points) on 16 vCPUs (Intel Xeon), summing to 74 min.", "PBEsol+U single point, 6 runs (3 atoms, spin-polarised): from 5 s to 7 s (both of those: 36 k-points) on 4 vCPUs (Intel Xeon), summing to 39 s.", "PBEsol+U search for the lowest filling of the orbitals, 2 runs (3 atoms, spin-polarised, light settings): 20 s (16 k-points, cell with vacuum) and 24 s (36 k-points) on 4 vCPUs (Intel Xeon).", "HSE06 single point with band energies, with its SCF unconverged, 14 runs (3 atoms, spin-polarised): from 18 s (36 k-points, bands at 15 k-points, cell with vacuum) to 53 s (243 k-points, bands at 6 k-points) on 16 vCPUs (Intel Xeon), summing to 7.9 min.", "r²SCAN+rVV10+SOC single point with band energies, 2 runs (3 atoms, 162 k-points, cell with vacuum): 52 s (with a search for the band edges over many further k-points) and 60 s (bands at 15 k-points) on 16 vCPUs (Intel Xeon).", "Together these used 24 vCPU-hours."]}}